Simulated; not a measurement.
{"formula": "C22H28N2O4", "space_group": "P-1", "property": "relaxed structure and formation energy", "method": {"name": "r²SCAN+rVV10", "program": "dft", "known_error": "On molecular and organic crystals with hydrogen in our tests, none with a Hubbard U, it put 14 formation energies 0.1 eV per atom below their measured enthalpies, and made volumes 5% too small, on average. Its competing phases and elements may have used any of our builds. Put on one zero, their energies agreed within 0.13 meV per atom in nine of ten, but about one magnetic run in fifty ended in another state."}, "notes": ["The hull is built from a list of measured and predicted phases of these elements, in the same method. Most of those were relaxed by a learned potential and then loosely by DFT, which in a few left the potential's cell as it was.", "The formation energy leaves out zero-point energy, which matters with so much hydrogen.", "The cohesive energy is relative to free atoms, and not to free molecules.", "An organic compound can lie far above the hull and still keep, since its bonds change only over high barriers.", "The groups are judged by their atoms' distances, and leave out bonds to metals.", "A label such as C1 counts that element's sites, in the structure's order.", "The formation energy is relative to graphite, H₂ molecules, O₂ molecules and N₂ molecules.", "Our list of phases has no other structure of this formula, so none was compared.", "In a crystal of molecules, the gap in r²SCAN+rVV10 was typically 35 to 45% narrower than by G₀W₀ in our tests."], "structure": {"cell": {"a": 6.761, "b": 6.849, "c": 10.541, "alpha": 92.81, "beta": 99.28, "gamma": 101.68}, "sites": [["C", "2i", 0.012, 0.1618, 0.3465], ["C", "2i", 0.052, 0.6609, 0.677], ["C", "2i", 0.1042, 0.5003, 0.0399], ["C", "2i", 0.1163, 0.0234, 0.701], ["C", "2i", 0.1532, 0.2936, 0.0363], ["C", "2i", 0.2485, 0.6674, 0.7488], ["C", "2i", 0.2687, 0.5454, 0.4224], ["C", "2i", 0.3084, 0.0308, 0.7719], ["C", "2i", 0.363, 0.7662, 0.4405], ["C", "2i", 0.3775, 0.8539, 0.7964], ["C", "2i", 0.4195, 0.1396, 0.132], ["H", "2i", 0.0395, 0.1876, 0.0766], ["H", "2i", 0.0653, 0.1609, 0.6816], ["H", "2i", 0.1089, 0.5557, 0.1398], ["H", "2i", 0.1616, 0.1657, 0.403], ["H", "2i", 0.1455, 0.2388, 0.9358], ["H", "2i", 0.2242, 0.6025, 0.0027], ["H", "2i", 0.2757, 0.477, 0.5144], ["H", "2i", 0.29, 0.8435, 0.5066], ["H", "2i", 0.3205, -0.0086, 0.1005], ["H", "2i", 0.3453, 0.4663, 0.3585], ["H", "2i", 0.3472, 0.8322, 0.3482], ["H", "2i", 0.4088, 0.1734, 0.8089], ["H", "2i", 0.4524, 0.5373, 0.8243], ["H", "2i", 0.4737, 0.2094, 0.5206], ["O", "2i", 0.0587, 0.5257, 0.3636], ["O", "2i", 0.3079, 0.4954, 0.7692], ["N", "2i", 0.3577, 0.3012, 0.1074]], "relaxed_in": "r²SCAN+rVV10", "before_relaxation": {"source": "a measured one from the Crystallography Open Database", "space_group": "P-1", "cell": {"a": 6.865, "b": 6.905, "c": 10.808, "alpha": 92.78, "beta": 99.91, "gamma": 101.24}, "sites": [["C", "2i", 0.0092, 0.1657, 0.3444], ["C", "2i", 0.0536, 0.6582, 0.6788], ["C", "2i", 0.1039, 0.5011, 0.0393], ["C", "2i", 0.1182, 0.0173, 0.7019], ["C", "2i", 0.1552, 0.2967, 0.0366], ["C", "2i", 0.248, 0.663, 0.7488], ["C", "2i", 0.2644, 0.5448, 0.4214], ["C", "2i", 0.3084, 0.0224, 0.7716], ["C", "2i", 0.3571, 0.7633, 0.4408], ["C", "2i", 0.3754, 0.8459, 0.7952], ["C", "2i", 0.4217, 0.1483, 0.1332], ["H", "2i", 0.0561, 0.2041, 0.0735], ["H", "2i", 0.0741, 0.1372, 0.6854], ["H", "2i", 0.1064, 0.5488, 0.1276], ["H", "2i", 0.1398, 0.169, 0.3921], ["H", "2i", 0.1478, 0.2459, 0.9483], ["H", "2i", 0.2076, 0.5946, 0.0065], ["H", "2i", 0.2713, 0.4857, 0.5032], ["H", "2i", 0.2866, 0.8291, 0.4964], ["H", "2i", 0.3346, 0.0238, 0.1046], ["H", "2i", 0.337, 0.4755, 0.3676], ["H", "2i", 0.3448, 0.8205, 0.3593], ["H", "2i", 0.3942, 0.1462, 0.8036], ["H", "2i", 0.4208, 0.5098, 0.813], ["H", "2i", 0.4997, 0.2177, 0.5205], ["O", "2i", 0.0573, 0.5279, 0.3607], ["O", "2i", 0.305, 0.4887, 0.7679], ["N", "2i", 0.3593, 0.3073, 0.1085]]}}, "values": {"formation_energy_eV_per_atom": -0.19, "energy_above_hull_meV_per_atom": 173, "cohesive_energy_eV_per_atom": 4.76, "band_gap_eV": 2.71, "gap_is_direct": false, "least_direct_gap_eV": 2.77, "density_g_per_cm3": 1.36, "volume_Å3_per_atom": 8.39, "magnetic_order": "none", "covalent_groups_of_non_metals_per_formula_unit": {"C22H28N2O4": 1}, "dimensions_of_bonding": 0, "is_polar": false, "nearest_neighbours_Å": {"H–O": 1.03, "C–H": 1.08, "C–N": 1.28, "C–O": 1.34, "C–C": 1.38}, "neighbours": {"C1, C4 and C8": "1 H at 1.08 Å and 2 C at 1.38 to 1.40 Å (C–C–C 120 to 121°)", "C2 and C6": "1 O at 1.34 to 1.35 Å and 2 C at 1.39 to 1.41 Å", "C3": "2 H at 1.10 Å (107° apart) and 2 C at 1.52 Å (C–C–C 112°)", "C5": "2 H at 1.10 Å (107° apart), 1 N at 1.45 Å and 1 C at 1.52 Å (N–C–C 110°)", "C7": "2 H at 1.10 Å (109° apart), 1 O at 1.43 Å and 1 C at 1.51 Å (O–C–C 107°)", "C9": "3 H at 1.09 Å and 1 C at 1.51 Å", "C10": "3 C (1 at 1.40, 1 at 1.41 and 1 at 1.45 Å)", "C11": "1 H at 1.10 Å, 1 N at 1.28 Å and 1 C at 1.45 Å (N–C–C 121°)", "H1, H2, H3, H4, H5, H6, H7, H8, H9, H10, H11, H12 and H14": "1 C at 1.08 to 1.10 Å", "H13": "1 O at 1.03 Å, facing 1 N at 1.56 Å (O–H···N 152°)", "O1": "2 C at 1.35 and 1.43 Å (118° apart)", "O2": "1 H at 1.03 Å and 1 C at 1.34 Å", "N": "2 C at 1.28 and 1.45 Å (121° apart)"}, "lowest_mixture_of_other_formulas": [{"formula": "C", "share_of_atoms": 0.33}, {"formula": "CH4", "space_group": "I-43m", "share_of_atoms": 0.312, "formation_energy_eV_per_atom": -0.258, "structure_is_from": "the Materials Project"}, {"formula": "NH3·H2O", "space_group": "Pbca", "share_of_atoms": 0.25, "formation_energy_eV_per_atom": -0.675}, {"formula": "H2O", "space_group": "R-3", "share_of_atoms": 0.107, "formation_energy_eV_per_atom": -1.067, "structure_is_from": "the Materials Project"}], "energy_above_that_mixture_meV_per_atom": 173}, "measured": ["Measured at 100 K: a = 6.865 Å, b = 6.905 Å, c = 10.808 Å, α = 92.78°, β = 99.91° and γ = 101.24° (Fun et al., Acta Crystallographica E, 2009; COD 2221243). The relaxed volume is 4.7% smaller. In the measured cell, the relaxed fractional coordinates put every atom but H within 0.06 Å of its measured place, and every H within 0.27 Å. A measured place of H is often rough, above all where it was found with X-rays, which hardly see H and put it too near the atom that it is bonded to."], "notes_on_the_results": {"notes": ["DFT reaches this structure both by itself and after a learned potential has taken the relaxation's first steps. No distortion of lower symmetry was looked for, except any that an order of spins or orbitals brings, so the crystal may be unstable against one.", "The strongest bonds, judged by their lengths, form separate C₂₂H₂₈O₄N₂ groups, and the shortest contact between those is H–H at 2.22 Å. Between atoms other than H it is O–O at 3.12 Å.", "No moments survive from a start with parallel spins.", "The band gap is indirect, from the zone-boundary point k = (0.5, −0.5, 0) to the zone-boundary point k = (0.5, 0, −0.5). The least direct gap lies at the zone-boundary point k = (0.5, −0.5, 0). Here k is in the reciprocal axes of the conventional cell."]}, "run_times": {"relaxation_and_ground_state": ["The learned potential PET-MAD, first guess at the structure, which DFT may not use (56 atoms): 57 s on 4 vCPUs (AMD EPYC).", "r²SCAN+rVV10 single point, 2 runs (56 atoms, 24 k-points, spin-polarised): 12 s each on 16 vCPUs (AMD EPYC).", "r²SCAN+rVV10 relaxation, 4 runs (56 atoms): from 9 s (24 k-points, 2 steps) to 28 s (24 k-points, 13 steps) on 16 vCPUs (AMD EPYC), summing to 78 s.", "r²SCAN+rVV10 single point with band energies, 2 runs (56 atoms, 24 k-points): 18 s (bands at 45 k-points) and 26 s (bands at 111 k-points) on 16 vCPUs (AMD EPYC).", "Together these used 43 vCPU-minutes."]}}